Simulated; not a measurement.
{"formula": "Sn3TeS2", "space_group": "Immm", "property": "Bader charges", "method": {"name": "r²SCAN+rVV10, with Bader's analysis of the density", "program": "our DFT code", "known_error": "In our tests on over 100 crystals, our DFT code's and VASP's mean charges of an element differed by 0.01 e in the median, and by about 0.3 e at most, in perchlorates, where our DFT code's match a calculation with all the electrons."}, "notes": ["A Bader charge is not an oxidation state: in a salt it's usually smaller, and in an alloy it also counts how the atoms share the space.", "Our own script averages the atoms' charges, and gives any maximum of the density on a bond between two like atoms of a non-metal or metalloid to those atoms.", "Electrons between the atoms, as in an electride, count as an atom's unless the density has a maximum there.", "The values leave out spin–orbit coupling.", "The remaining notes are on the crystal's structure and ground state.", "The ground state's two gaps alone don't show whether spin–orbit coupling has inverted the bands."], "caution": "The crystal's structure or ground state is in some doubt; see the notes after the results.", "structure": {"cell": {"a": 4.209, "b": 6.024, "c": 12.608}, "sites": [["Sn", "2a", 0, 0, 0], ["Sn", "4i", 0, 0, 0.317], ["Te", "2d", 0.5, 0, 0.5], ["S", "4j", 0.5, 0, 0.1614]], "relaxed_in": "r²SCAN+rVV10", "starting_structure": "a calculated one from the Alexandria database"}, "values": {"mean_charges_e": {"Sn": 0.92, "Te": -0.69, "S": -1.03}, "mean_basin_volumes_Å3": {"Sn": 23.4, "Te": 35.2, "S": 27.2}}, "ground_state": {"method": "r²SCAN+rVV10", "program": "our DFT code", "energy_above_hull_meV_per_atom": 107, "magnetic_order": "none"}, "notes_on_the_results": {"notes": ["The remaining notes are on the crystal's structure and ground state.", "The ground state's bands, in r²SCAN+rVV10, touch or overlap only slightly, and that functional can close a real gap."]}, "run_times": {"this_property": ["Our DFT code, r²SCAN+rVV10 single point with Bader charges (6 atoms, 243 k-points): 14 s on 4 vCPUs (AMD EPYC)."]}}